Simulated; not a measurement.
{"formula": "Li2AgAl", "space_group": "F-43m", "property": "orbital make-up of the electronic states", "method": {"name": "r²SCAN, with Löwdin's projections of the states", "program": "our DFT code", "known_error": "In our tests on 61 crystals, our DFT code and VASP agreed within 0.05 eV on a centre and 1 point on a share nine times in ten, but another choice of orbitals often changes a share by 10 to 60% of itself, and typically moves a centre by 0.1 eV, or by 0.3 for an early metal's d and 0.7 for a metal's p."}, "notes": ["Our DFT code projects the states on free atoms' orbitals, made orthogonal by Löwdin's method, and our own script averages over energy, so counts and shares are approximate.", "A shell's centre is the mean energy of the middle 80% of its filled states, over all its element's atoms, and its marks are the means around their 10% and 90% points. Its count includes its share of the bonds, so a formally empty shell has one too.", "Energies are from the Fermi level, and states are counted down to −12 eV, or −17 for Al 3p. A shell may have gaps between its marks, so its centre is a mean and needn't be a level. Weight in a distant band can pull a mark far out, and the centre too.", "Densities of states are of both spins, and are converged to about 5%, except beside narrow peaks and in dips. Those at the Fermi level are averaged over about 0.1 eV, so beside a steep edge they take in its tail.", "The rest of the states lies in shells that aren't named, such as most elements' outer s, or in no orbital, as between the atoms. Most metals' empty p shells aren't projected on, so their neighbours' counts and shares take in part of that weight."], "structure": {"cell": {"a": 6.272}, "sites": [["Li", "4a", 0, 0, 0], ["Li", "4c", 0.25, 0.25, 0.25], ["Ag", "4b", 0.5, 0.5, 0.5], ["Al", "4d", 0.75, 0.75, 0.75]], "relaxed_in": "r²SCAN", "starting_structure": "a measured one from the Crystallography Open Database"}, "values": {"filled_shells": {"Ag 4d": {"electrons_per_atom": 9.8, "centre_eV": -5.29, "lower_mark_eV": -5.8, "upper_mark_eV": -4.7}, "Al 3p": {"electrons_per_atom": 2.9, "centre_eV": -2.0, "lower_mark_eV": -5.2, "upper_mark_eV": -0.3}}, "states_at_the_fermi_level_per_eV_per_atom": 0.31, "mean_states_per_eV_per_atom_in_ranges_from_the_fermi_level": {"−1.5 to 0 eV": 0.35, "−0.3 to 0 eV": 0.32, "0 to 0.3 eV": 0.3, "0 to 1.5 eV": 0.24}, "shares_at_the_fermi_level_percent": {"Al 3p": 67, "Ag 4d": 5, "the rest": 28}, "states_at_the_fermi_level_per_eV_per_atom_of_its_element": {"Ag 4d": 0.065, "Al 3p": 0.83}}, "ground_state": {"method": "r²SCAN", "program": "our DFT code", "energy_above_hull_meV_per_atom": 0, "magnetic_order": "none"}, "notes_on_the_results": {"notes": ["Within 1.5 eV of the Fermi level the density of states, per eV and atom and averaged over about 0.1 eV, is highest (0.39) at −1.05 eV. It stays above half of that from −1.93 to +1.28 eV. Within 1.5 eV of the Fermi level it is lowest (0.17) at the upper end of that range."]}, "run_times": {"this_property": ["Our DFT code, r²SCAN single point with density of states (4 atoms, 10×10×10 k-mesh, 18×18×18 k-mesh for the density of states): 7 s on 4 vCPUs (AMD EPYC)."]}}